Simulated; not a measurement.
{"formula": "RbPbPdF6", "space_group": "Imma", "property": "orbital make-up of the electronic states", "method": {"name": "r²SCAN, with Löwdin's projections of the states", "program": "our DFT code", "known_error": "In our tests on 61 crystals, our DFT code and VASP agreed within 0.05 eV on a centre and 1 point on a share nine times in ten, but another choice of orbitals often changes a share by 10 to 60% of itself, and typically moves a centre by 0.1 eV, or by 0.3 for an early metal's d and 0.7 for a metal's p."}, "notes": ["Our DFT code projects the states on free atoms' orbitals, made orthogonal by Löwdin's method, and our own script averages over energy, so counts and shares are approximate.", "A shell's centre is the mean energy of the middle 80% of its filled states, over all its element's atoms, and its marks are the means around their 10% and 90% points. Its count includes its share of the bonds, so a formally empty shell has one too.", "What a shell has below the lowest energy that is counted, as in the 2s bands of N, O and F, is left out, so its count can be short.", "Energies are from the valence-band top, and states are counted down to −12 eV, or −17 for Rb 4p and Pb 6s. A shell may have gaps between its marks, so its centre is a mean and needn't be a level. Weight in a distant band can pull a mark far out, and the centre too.", "The shares of the highest filled and the lowest empty state are means over any states that are degenerate with them. Those within 0.3 eV can differ, since a flatter band nearby can outweigh that state.", "The rest of the states lies in shells that aren't named, such as most elements' outer s, or in no orbital, as between the atoms. Most metals' empty p shells aren't projected on, so their neighbours' counts and shares take in part of that weight.", "These states are calculated without spin–orbit coupling, which would split Pb 6p and Rb 4p.", "The remaining notes are on the crystal's structure and ground state.", "r²SCAN can choose the wrong magnetic order, or give one to a crystal that really has none."], "caution": "The crystal's structure or ground state is in some doubt; see the notes after the results.", "structure": {"cell": {"a": 7.856, "b": 8, "c": 10.213}, "sites": [["Rb", "4e", 0, 0.25, 0.6605], ["Pb", "4c", 0.25, 0.25, 0.25], ["Pd", "4a", 0, 0, 0], ["F", "4e", 0, 0.25, 0.0755], ["F", "4e", 0, 0.25, 0.3844], ["F", "16j", 0.1753, 0.0361, 0.8667]], "relaxed_in": "r²SCAN", "starting_structure": "a calculated one from the Alexandria database"}, "values": {"filled_shells": {"Rb 4p": {"electrons_per_atom": 6.0, "centre_eV": -8.79, "lower_mark_eV": -8.9, "upper_mark_eV": -8.7}, "Pb 6s": {"electrons_per_atom": 1.9, "centre_eV": -5.25, "lower_mark_eV": -7.2, "upper_mark_eV": -0.7}, "Pb 6p": {"electrons_per_atom": 0.6, "centre_eV": -3.91, "lower_mark_eV": -5.7, "upper_mark_eV": -1.9}, "Pd 4d": {"electrons_per_atom": 7.9, "centre_eV": -2.99, "lower_mark_eV": -6.1, "upper_mark_eV": -0.6}, "F 2p": {"electrons_per_atom": 5.6, "centre_eV": -3.64, "lower_mark_eV": -5.8, "upper_mark_eV": -1.7}}, "shares_within_0.3_eV_of_the_valence_band_top_percent": {"Pd 4d": 56, "F 2p": 37, "Pb 6s": 1, "Pb 6p": 1, "the rest": 5}, "shares_within_0.3_eV_of_the_conduction_band_bottom_percent": {"Pd 4d": 59, "F 2p": 35, "Pb 6p": 1, "the rest": 5}, "shares_of_the_highest_filled_state_percent": {"Pd 4d": 52, "F 2p": 42, "the rest": 5}, "shares_of_the_lowest_empty_state_percent": {"Pd 4d": 55, "F 2p": 38, "Pb 6p": 1, "Pb 6s": 1, "the rest": 5}}, "ground_state": {"method": "r²SCAN", "program": "our DFT code", "energy_above_hull_meV_per_atom": 37, "magnetic_order": "antiferromagnetic"}, "notes_on_the_results": {"notes": ["The highest energy at which Rb 4p holds most of the states is −8.67 eV, and the next band begins 1.30 eV above that.", "The remaining notes are on the crystal's structure and ground state.", "Without a U, the gap in r²SCAN of a compound with moments on an open d shell can be several times too narrow."]}, "run_times": {"this_property": ["Our DFT code, r²SCAN single point with density of states (36 atoms, 36 k-points, 294-point k-mesh for the density of states, spin-polarised): 3.1 min on 16 vCPUs (Intel Xeon)."]}}